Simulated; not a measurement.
{"formula": "Rb3La3PuS8", "space_group": "R-3m", "property": "refractive index and optical absorption", "method": {"name": "r²SCAN+rVV10 by independent particles, moved to HSE06's gap, without excitons, local fields, phonons or spin–orbit coupling", "program": "dft", "known_error": "We have no test on magnets, and in our tests on 54 other crystals with direct gaps over 1.2 eV, it missed the refractive index measured below the gap by 3% on average."}, "notes": ["Spin–orbit coupling, which is left out, splits a partly filled f shell, and may change the gap and this spectrum markedly.", "The onsets share the error of HSE06's gap. We have no test on such magnets, and in our tests on four magnetic dioxides of actinides HSE06 missed the measured gap by 0.3 eV on average.", "Coordinates of k are in the reciprocal axes of the conventional cell.", "The remaining notes are on the crystal's structure and ground state.", "A partly filled 5f shell has several states in r²SCAN, and a calculation can end in one that is up to 0.1 eV per atom above the lowest, with another gap and another ranking of the magnetic orders.", "r²SCAN puts the filled 5f levels of plutonium too high and the empty ones too low, so the real gap may be much wider than r²SCAN's.", "r²SCAN+rVV10 can choose the wrong magnetic order, or give one to a crystal that really has none."], "caution": "Some of these results are doubtful; see the notes after them.", "values": {"refractive_index_at_long_wavelengths": 2.1, "electronic_permittivity": 4.41, "refractive_index_at_589_nm": 2.27, "refractive_index_at_589_nm_by_polarisation": {"across c": 2.36, "along c": 2.06}, "birefringence_at_long_wavelengths": 0.183, "birefringence_at_589_nm": 0.355, "abbe_number": null, "onset_of_direct_absorption_at_1_per_μm_eV": 2.15, "onset_above_band_gap_eV": 0.1, "onset_of_direct_absorption_at_10_per_μm_eV": 4.06, "direct_absorption_at_589_nm_per_μm": 0, "efficiency_of_an_ideal_solar_cell_0.5_μm_thick_by_direct_absorption_percent": 16.0}, "structure": {"cell": {"a": 8.46, "c": 23.015}, "sites": [["Rb", "9d", 0.5, 0, 0.5], ["La", "9e", 0.5, 0, 0], ["Pu", "3a", 0, 0, 0], ["S", "6c", 0, 0, 0.2665], ["S", "18h", 0.1569, 0.8431, 0.0631]], "relaxed_in": "r²SCAN+rVV10", "starting_structure": "a calculated one from the Alexandria database"}, "ground_state": {"method": "r²SCAN+rVV10", "program": "dft", "energy_above_hull_meV_per_atom": 31, "magnetic_order": "ferromagnetic", "kind_of_order_is_decided_in_this_method": false}, "notes_on_the_results": {"notes": ["Every transition is moved up by 1.14 eV, which makes the least direct gap 2.14 eV, as in HSE06. The band gap in HSE06 is 2.05 eV, and without phonons nothing is absorbed between the two.", "The transition across r²SCAN+rVV10's least direct gap, at the zone-boundary point k = (0, 0.5, 1), is forbidden or nearly so: its Kane energy 2|p|²/m is under 0.01 eV. The first transition at that point whose mean Kane energy is 1 eV or more lies 2.42 eV higher.", "Some polarisation reaches 1 per μm at 2.14 eV, and at 2.80 eV all of them do, a spread of 0.66 eV. By axis, it is first reached at 2.15 eV across c and 2.74 eV along c. In between, the strongest absorption falls back to 1.4 per μm, at 2.34 eV.", "Up to 9 eV, the mean ε₂, smoothed by 0.1 eV, has peaks of 0.70 at 3.0 eV, 4.5 at 5.2 eV and 6.7 at 8.1 eV.", "The mean index rises by 0.0820 from 656 to 486 nm, for an Abbe number of 15.5, which doesn't count, since the crystal absorbs at or near those wavelengths.", "Sunlight (AM1.5G) offers 13.4 mA/cm² above the band gap of 2.05 eV, of which a film 500 nm thick on a mirror, with no reflection at its front, absorbs 9.9 by direct transitions. With only the radiative loss of a perfect absorber with that gap, a film's efficiency would be 16.0%. That is as uncertain as the absorption near the edge.", "The shift exceeds the gap that it corrects, so the strength of the absorption near the edge is uncertain. Where that absorption is strong, the index is uncertain too, even at long wavelengths. In a magnet one shift for all transitions is crude, and those within an ion's own shell, which colour many such crystals, are missing. Its magnetic order, with its orbitals, has less symmetry than the given structure, and so adds to any difference between polarisations. Domains, or warmth, would average that part out. With Pu, spin–orbit coupling could lower the edge by anything from almost nothing to about 1.2 eV, and no value from this spectrum is corrected for that. If p, d or f levels of Pu form a band edge, spin–orbit coupling mixes them, which can brighten a weak or forbidden transition, though not one that parity forbids, and can shrink the spread between polarisations. r²SCAN+rVV10 misplaces the f levels of La and Pu, so the transitions from or to them are unreliable.", "The order of its spins splits polarisations that the given structure makes alike, so the spread of the onsets is unsure, and the birefringence may owe something to that order.", "The remaining notes are on the crystal's structure and ground state.", "The ground state's moments on plutonium are the spins alone, without the orbital moments that spin–orbit coupling brings. The real moments on plutonium, and their order, may be quite different, or they may vanish.", "The magnetic order is undecided, since the lowest states are too close to rank with confidence.", "The gap depends on the order: in r²SCAN+rVV10 and on the same k-points, another state, with opposed spins and no net moment, has a gap that is 0.09 eV wider."]}, "run_times": {"this_property": ["HSE06 single point with band energies, 2 runs (15 atoms, 16 k-points, bands at 5 k-points, spin-polarised): 11 to 17 min each on 16 vCPUs (Intel Xeon).", "PBEsol+U single point, 3 runs (15 atoms, 6 k-points, spin-polarised): 15 s to 1.7 min each on 4 vCPUs (Intel Xeon), summing to 2.8 min.", "PBEsol+U search for the lowest filling of the orbitals (15 atoms, 6 k-points, spin-polarised, light settings): 2.1 min on 4 vCPUs (Intel Xeon).", "r²SCAN+rVV10 single point with independent-particle optics, 2 runs (15 atoms, 84 k-points, spin-polarised): 96 s (1 k-point for the optics, 73 empty bands) and 19 min (131 empty bands, k·p interpolation between the k-points) on 16 vCPUs.", "Together these used 13 vCPU-hours."]}}